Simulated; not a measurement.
{"formula": "La5Mg4Sn", "space_group": "P4/mmm", "property": "magnetic moments under pressure", "method": {"name": "r²SCAN, from cells of slightly less and more volume with the shape and atoms relaxed, at 0 K", "program": "dft", "known_error": "In our tests of r²SCAN on three strongly magnetic metals, the net moment's fall with pressure was within 12% of the measured one in two of them, but three times too small in YFe₂, and in 29 crystals whose d ln m/d ln V was 1 or more, another meta-GGA found no magnetic order in half, and typically differed by a factor of two in the rest."}, "notes": ["The values leave out spin–orbit coupling."], "caution": "Some of these results are doubtful; see the notes after them.", "structure": {"cell": {"a": 4.012, "c": 19.579}, "sites": [["La", "1a", 0, 0, 0], ["La", "2g", 0, 0, 0.2034], ["La", "2g", 0, 0, 0.4042], ["Mg", "2h", 0.5, 0.5, 0.1018], ["Mg", "2h", 0.5, 0.5, 0.2998], ["Sn", "1d", 0.5, 0.5, 0.5]], "relaxed_in": "r²SCAN", "starting_structure": "a calculated one from the Alexandria database"}, "values": {"log_moment_slope_with_log_volume": null, "hydrostatic_bulk_modulus_GPa": null}, "ground_state": {"method": "r²SCAN", "program": "dft", "energy_above_hull_meV_per_atom": 58, "magnetic_order": "ferrimagnetic", "kind_of_order_is_decided_in_this_method": false}, "notes_on_the_results": {"notes": ["Under pressure the cell's shape doesn't follow smoothly, so the numbers that follow may be far off, and don't count as results. With 2% less and more volume (steps of 0.02 in ln V), and the shape and atoms relaxed, in the same magnetic order, the pressure changes by +3.08 and +0.56 GPa, which is a bulk modulus of 63.2 GPa. Each 1% of volume changes a by 1.44% and c by −1.88%. The moments are lost when stretched, so no slope is given. From the squeezed cell to the stretched one, the integral of the spin density's size is 0.147, 0.096 and 0.000 μB per atom.", "In this method a strain lowers the structure's energy, so it is mechanically unstable, and these results are for it with its symmetry kept.", "The remaining notes are on the crystal's structure and ground state.", "Started from a learned potential's guess instead, DFT relaxes the crystal into another form, with space group P4/mmm and 31.53 Å³ per atom, which is 5 meV per atom lower.", "The magnetic order is undecided, since the lowest states are too close to rank with confidence. DFT often gives a metal weak moments that the real one lacks, so this one's may not be real."]}, "run_times": {"this_property": ["r²SCAN relaxation in a fixed cell, 8 runs (10 atoms, 288 k-points, spin-polarised): from 65 s (4 steps) to 3.5 min (8 steps) on 16 vCPUs (Intel Xeon), summing to 16 min."]}}